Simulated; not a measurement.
{"formula": "Cs2RbPdF6", "space_group": "I4/mmm", "property": "a calculation that gave no result", "of": {"calculation": "magnetocrystalline anisotropy", "settings": {"functional": "r2SCAN", "self-consistent": false}}, "method": {"name": "magnetocrystalline anisotropy, for the crystal as relaxed in r²SCAN", "program": "dft"}, "notes": ["The remaining notes are on the crystal's structure and ground state.", "r²SCAN can choose the wrong magnetic order, or give one to a crystal that really has none."], "caution": "The crystal's structure or ground state is in some doubt; see the notes after the results.", "structure": {"cell": {"a": 6.497, "c": 9.636}, "sites": [["Cs", "4d", 0, 0.5, 0.25], ["Rb", "2a", 0, 0, 0], ["Pd", "2b", 0, 0, 0.5], ["F", "4e", 0, 0, 0.2737], ["F", "8h", 0.2864, 0.2864, 0]], "relaxed_in": "r²SCAN", "starting_structure": "a calculated one from the Materials Project"}, "ground_state": {"method": "r²SCAN", "program": "dft", "energy_above_hull_meV_per_atom": 3, "magnetic_order": "antiferromagnetic"}, "notes_on_the_results": {"notes": ["The anisotropy is not settled, since second variation couldn't be solved, and self-consistent runs alone aren't made for an order of so low a symmetry. The finest k-mesh has 24 points, with a smearing of 0.05 eV.", "The remaining notes are on the crystal's structure and ground state.", "Learned potentials relaxed some other structures of this formula and put them higher, and DFT didn't calculate them, so one may still be lower.", "Without a U, the gap in r²SCAN of a compound with moments on an open d shell can be several times too narrow."]}, "run_times": {"this_calculation": ["r²SCAN single point with force-theorem magnetic anisotropy, stopped by an error (20 atoms, 24 k-points, spin-polarised): 52 s on 16 vCPUs (Intel Xeon).", "r²SCAN single point (20 atoms, 24 k-points, spin-polarised): 23 s on 4 vCPUs (AMD EPYC).", "pymatgen, Ewald sums of magnetic dipoles: 1 s on 4 vCPUs (AMD EPYC).", "Together these used 15 vCPU-minutes."]}}